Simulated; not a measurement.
{"material": "Pt₃Zn on Ga₂AsP(110)", "family": "metallic compounds on III–V and II–VI semiconductors", "design": {"semiconductor": "Ga2AsP", "face": "(110)", "contact": "Pt3Zn"}, "name": "Pt₃Zn on Ga₂AsP(110)", "semiconductor": "Ga2AsP", "semiconductor_face": "(110)", "contact": "Pt3Zn", "contact_structure": "relaxed from COD 1522607", "contact_space_group": "Pm-3m", "spin": "none, so any magnetic order is left out", "terminating_element": null, "segregated_element": null, "method": "Periodic cells of alternating semiconductor and contact, each with two interfaces and its own orientation of the contact, which takes the strain. The learned potential PET-MAD chose each cell's endings and arrangement. Our DFT code then relaxed all but the semiconductor's middle in r²SCAN (PAW, 480 eV). A barrier joins r²SCAN's Fermi level to the bulk's HSE06 band edges through the electrostatic potential in that middle, with spin–orbit coupling in the valence edge. It and the interface energy are means of the cell's two interfaces. The interface energy is against the bulk semiconductor and the strained contact, whose strain energy is the learned potential's, at the chemical potentials given, which are in the middle of any range that is left free, and against the pure element for any added atoms. That with no reservoir has each cell at the potentials that favour it least, of those that the two crystals allow with the difference between the two mixed elements held as given. A relaxation has settled once its forces are under 0.12 eV/Å and the next step promises under 0.03 eV, or once they are under 0.35 eV/Å and two steps have gained under 0.03 eV.", "check_against_measurements": {"summary": "This method failed its comparison with measurements on such contacts. Against 47 published barriers of cleanly laid contacts on III–V crystals, nearly all pure metals and two on an antimony-covered face, it was 0.30 eV off (root mean square), and 0.19 eV too low on average. The difference between two contacts on one crystal was 0.22 eV off, which is worse than the 0.17 eV of predicting none, though the difference between two semiconductors under one metal did beat that. These compounds, the ordered alloys and interface energies are unchecked. So these values are this method's, and aren't known to be a real contact's.", "properties": {}}, "notes": ["arsenic's chemical potential is against its layers as r²SCAN relaxed them, which lie much further apart than in grey arsenic", "every interface is clean and at 0 K; the search lets the outer 3 to 4 Å of each crystal mix, which for a reactive metal can take up most or all of the contact, as that may be only 11 Å thick", "the search is short and can miss the lowest arrangement, and the barriers have no image lowering or band bending", "the k-mesh is shifted to leave out the zone's centre, so states at a band's very edge aren't sampled; a negative barrier means that the Fermi level lies in the band, and its size is rough", "VASP supplied the band edges' small steps from the k-mesh to the true extrema, and the spin–orbit shift", "the two mixed elements' chemical potentials differ as the energies of formation of GaAs and GaP do, or as nearly as the contact allows", "Ga₂AsP is an ordered crystal, which stands for the alloy with equal parts"], "caution": "Some of these results are doubtful; see the notes after them.", "electron_barrier_eV": 1.08, "hole_barrier_eV": 0.73, "hse06_band_gap_eV": 1.81, "interface_energy_J_per_m2": 0.09, "interface_energy_with_no_reservoir_J_per_m2": 0.31, "values_are": "means over the cells", "cells_without_a_result": 0, "barrier_standard_error_eV": 0.08, "barrier_standard_error_is": "from the 0.14 eV by which such a contact's cells usually scatter", "chemical_potentials_against_the_elements_eV": {"Ga": -0.44, "As": -0.44, "P": -0.59, "Pt": -0.24, "Zn": -0.73}, "cells": [{"contact_face": "(110)", "contact_strains_percent": [0.9, 0.9], "area_angstrom2": 43.7, "formula": "As14Ga30P16Pt34Zn10", "electron_barrier_eV": 1.23, "hole_barrier_eV": 0.58, "interface_energy_J_per_m2": -0.03, "k_mesh": [4, 4, 1], "largest_force_eV_per_angstrom": 0.062, "relaxation_settled": true, "thickest_mixed_layer_angstrom": 0.0, "contact_atoms": 44, "contact_atoms_over_3.6_angstrom_from_the_semiconductors": 28, "structure_from_the_learned_potential": {"lattice_angstrom": [[3.93, 5.561, 0.0], [-3.93, 5.561, 0.0], [-0.018, -5.576, 44.61]], "species": ["Pt", "Pt", "Pt", "Pt", "Zn", "Pt", "Pt", "Zn", "Pt", "Pt", "Pt", "Pt", "Ga", "Ga", "P", "P", "As", "As", "Ga", "Ga", "P", "P", "Ga", "Ga", "Ga", "Ga", "As", "As", "Ga", "P", "Ga", "P", "As", "Ga", "As", "Ga", "Ga", "P", "Ga", "P", "As", "Ga", "As", "Ga", "Ga", "P", "Ga", "P", "As", "Ga", "As", "Ga", "Ga", "P", "Ga", "P", "As", "As", "Ga", "Ga", "Ga", "Ga", "P", "P", "Ga", "Ga", "As", "As", "P", "P", "Ga", "Ga", "Pt", "Pt", "Pt", "Pt", "Zn", "Pt", "Pt", "Zn", "Pt", "Pt", "Pt", "Pt", "Zn", "Zn", "Pt", "Pt", "Pt", "Pt", "Pt", "Pt", "Zn", "Zn", "Pt", "Pt", "Pt", "Pt", "Pt", "Pt", "Zn", "Zn", "Pt", "Pt"], "cartesian_positions_angstrom": [[-1.974, 3.264, -18.224], [1.994, 3.264, -18.224], [-1.942, 6.053, -18.187], [1.961, 6.055, -18.187], [0.01, 7.415, -16.906], [0.011, 4.579, -16.881], [0.009, 10.274, -16.87], [0.012, 1.864, -16.777], [-2.012, 3.213, -15.404], [2.028, 3.214, -15.401], [-1.941, 5.975, -15.312], [1.958, 5.976, -15.313], [0.009, 4.498, -14.352], [0.009, 10.348, -14.273], [-1.142, 7.402, -13.742], [1.162, 7.402, -13.743], [0.01, 4.055, -11.904], [0.01, 9.886, -11.799], [-1.862, 8.33, -11.668], [1.882, 8.329, -11.668], [1.925, 6.941, -9.776], [-1.912, 6.941, -9.776], [0.007, 5.542, -9.9], [0.006, 11.266, -9.823], [-1.933, 8.297, -7.832], [1.944, 8.297, -7.832], [0.005, 4.136, -7.895], [0.006, 9.764, -7.881], [0.002, 0.05, -5.895], [-1.955, 6.944, -5.884], [0.002, 5.588, -5.915], [1.959, 6.944, -5.884], [0.0, 9.732, -3.931], [-1.965, 8.293, -3.931], [0.0, 4.171, -3.931], [1.965, 8.293, -3.931], [0.0, 0.049, -1.965], [-1.965, 6.951, -1.965], [0.0, 5.61, -1.965], [1.965, 6.951, -1.965], [0.0, 9.732, 0.0], [-1.965, 8.293, 0.0], [0.0, 4.171, 0.0], [1.965, 8.293, 0.0], [0.0, 0.049, 1.965], [-1.965, 6.951, 1.965], [0.0, 5.61, 1.965], [1.965, 6.951, 1.965], [0.0, 9.732, 3.931], [-1.965, 8.293, 3.931], [0.0, 4.171, 3.931], [1.965, 8.293, 3.931], [-0.004, 0.046, 5.898], [-1.961, 6.94, 5.882], [-0.004, 5.585, 5.917], [1.954, 6.94, 5.881], [-0.005, 9.757, 7.882], [-0.004, 4.13, 7.896], [1.934, 8.291, 7.83], [-1.943, 8.29, 7.832], [-0.009, 11.257, 9.825], [-0.008, 5.534, 9.901], [1.91, 6.933, 9.773], [-1.927, 6.932, 9.776], [1.867, 8.32, 11.664], [-1.88, 8.319, 11.668], [-0.006, 9.875, 11.8], [-0.006, 4.045, 11.904], [1.149, 7.397, 13.739], [-1.158, 7.397, 13.742], [-0.006, 10.346, 14.274], [-0.009, 4.496, 14.353], [1.938, 5.97, 15.311], [-1.956, 5.971, 15.312], [2.014, 3.209, 15.398], [-2.029, 3.207, 15.401], [-0.005, 1.859, 16.777], [-0.008, 10.273, 16.868], [-0.007, 4.568, 16.879], [-0.006, 7.409, 16.91], [1.941, 6.047, 18.184], [-1.957, 6.046, 18.185], [1.979, 3.258, 18.223], [-1.994, 3.258, 18.223], [-0.006, 4.642, 19.586], [-0.007, 10.211, 19.579], [-0.008, 7.417, 19.601], [-0.009, 1.86, 19.564], [1.954, 3.233, 20.95], [-1.97, 3.233, 20.951], [1.962, 6.016, 20.939], [-1.979, 6.016, 20.939], [-0.007, 1.838, 22.295], [-0.007, 7.399, 22.314], [-0.009, 4.625, 22.304], [-0.009, 10.185, 22.305], [-1.969, 6.013, 23.672], [1.952, 6.014, 23.671], [1.959, 3.231, 23.659], [-1.976, 3.231, 23.66], [-0.007, 10.198, 25.024], [-0.007, 4.644, 25.03], [-0.009, 1.85, 25.01], [-0.009, 7.416, 25.041]]}, "structure_relaxed_in_r2scan": {"lattice_angstrom": [[3.93, 5.561, 0.0], [-3.93, 5.561, 0.0], [-0.016, -5.567, 44.581]], "species": ["Pt", "Pt", "Pt", "Pt", "Zn", "Pt", "Pt", "Zn", "Pt", "Pt", "Pt", "Pt", "Ga", "Ga", "P", "P", "As", "As", "Ga", "Ga", "P", "P", "Ga", "Ga", "Ga", "Ga", "As", "As", "Ga", "P", "Ga", "P", "As", "Ga", "As", "Ga", "Ga", "P", "Ga", "P", "As", "Ga", "As", "Ga", "Ga", "P", "Ga", "P", "As", "Ga", "As", "Ga", "Ga", "P", "Ga", "P", "As", "As", "Ga", "Ga", "Ga", "Ga", "P", "P", "Ga", "Ga", "As", "As", "P", "P", "Ga", "Ga", "Pt", "Pt", "Pt", "Pt", "Zn", "Pt", "Pt", "Zn", "Pt", "Pt", "Pt", "Pt", "Zn", "Zn", "Pt", "Pt", "Pt", "Pt", "Pt", "Pt", "Zn", "Zn", "Pt", "Pt", "Pt", "Pt", "Pt", "Pt", "Zn", "Zn", "Pt", "Pt"], "cartesian_positions_angstrom": [[-1.991, 3.249, -18.202], [2.009, 3.249, -18.202], [-1.951, 6.022, -18.18], [1.969, 6.022, -18.18], [0.009, 7.393, -16.892], [0.009, 4.577, -16.919], [0.009, 10.238, -16.875], [0.009, 1.852, -16.807], [-2.018, 3.226, -15.397], [2.036, 3.226, -15.397], [-1.912, 5.989, -15.335], [1.93, 5.988, -15.335], [0.009, 4.464, -14.354], [0.009, 10.43, -14.267], [-1.136, 7.408, -13.742], [1.153, 7.408, -13.742], [0.008, 4.043, -11.901], [0.008, 9.917, -11.791], [-1.856, 8.328, -11.661], [1.872, 8.328, -11.661], [1.919, 6.944, -9.771], [-1.908, 6.944, -9.77], [0.006, 5.536, -9.898], [0.006, 11.27, -9.807], [-1.934, 8.294, -7.829], [1.942, 8.294, -7.829], [0.004, 4.14, -7.893], [0.004, 9.77, -7.873], [0.002, 0.052, -5.893], [-1.954, 6.949, -5.882], [0.002, 5.588, -5.915], [1.959, 6.949, -5.882], [0.0, 9.732, -3.931], [-1.965, 8.293, -3.931], [0.0, 4.171, -3.931], [1.965, 8.293, -3.931], [0.0, 0.049, -1.965], [-1.965, 6.951, -1.965], [0.0, 5.61, -1.965], [1.965, 6.951, -1.965], [0.0, 9.732, 0.0], [-1.965, 8.293, 0.0], [0.0, 4.171, 0.0], [1.965, 8.293, 0.0], [0.0, 0.049, 1.965], [-1.965, 6.951, 1.965], [0.0, 5.61, 1.965], [1.965, 6.951, 1.965], [0.0, 9.732, 3.931], [-1.965, 8.293, 3.931], [0.0, 4.171, 3.931], [1.965, 8.293, 3.931], [-0.002, 0.05, 5.895], [-1.958, 6.947, 5.882], [-0.002, 5.585, 5.917], [1.955, 6.947, 5.882], [-0.003, 9.767, 7.875], [-0.003, 4.136, 7.895], [1.935, 8.29, 7.831], [-1.94, 8.29, 7.831], [-0.004, 11.265, 9.81], [-0.004, 5.531, 9.901], [1.909, 6.94, 9.773], [-1.918, 6.94, 9.773], [1.859, 8.322, 11.665], [-1.868, 8.322, 11.665], [-0.005, 9.912, 11.795], [-0.005, 4.037, 11.905], [1.139, 7.402, 13.747], [-1.15, 7.402, 13.748], [-0.006, 10.423, 14.273], [-0.006, 4.458, 14.36], [1.915, 5.982, 15.341], [-1.926, 5.982, 15.341], [2.021, 3.219, 15.403], [-2.033, 3.22, 15.403], [-0.006, 1.846, 16.814], [-0.006, 10.231, 16.882], [-0.006, 4.572, 16.927], [-0.006, 7.385, 16.899], [1.954, 6.014, 18.188], [-1.967, 6.013, 18.188], [1.993, 3.24, 18.208], [-2.006, 3.24, 18.208], [-0.007, 4.614, 19.594], [-0.007, 10.21, 19.587], [-0.007, 7.389, 19.583], [-0.007, 1.862, 19.588], [1.986, 3.234, 20.937], [-2.0, 3.234, 20.938], [1.948, 6.023, 20.936], [-1.961, 6.023, 20.936], [-0.007, 1.848, 22.276], [-0.007, 7.409, 22.314], [-0.007, 4.63, 22.286], [-0.007, 10.19, 22.304], [-1.984, 6.023, 23.654], [1.97, 6.022, 23.655], [1.931, 3.233, 23.651], [-1.944, 3.233, 23.651], [-0.007, 10.176, 24.997], [-0.007, 4.65, 25.003], [-0.007, 1.83, 25.006], [-0.007, 7.423, 25.002]]}}, {"contact_face": "(110)", "contact_strains_percent": [0.9, 0.9], "area_angstrom2": 65.6, "formula": "As21Ga46P24Pt52Zn15", "electron_barrier_eV": 1.04, "hole_barrier_eV": 0.77, "interface_energy_J_per_m2": 0.18, "rough_electron_barriers_at_the_semiconductors_upper_and_lower_faces_from_the_field_in_its_middle_eV": [0.93, 1.15], "k_mesh": [4, 4, 1], "largest_force_eV_per_angstrom": 0.096, "relaxation_settled": true, "thickest_mixed_layer_angstrom": 2.6, "contact_atoms": 67, "contact_atoms_over_3.6_angstrom_from_the_semiconductors": 33, "structure_from_the_learned_potential": {"lattice_angstrom": [[3.93, 5.561, 0.0], [-7.861, 5.561, 0.0], [1.539, -1.946, 44.635]], "species": ["Pt", "Pt", "Pt", "Pt", "Pt", "Pt", "Zn", "Zn", "Zn", "Pt", "Pt", "Pt", "P", "P", "Ga", "Pt", "Pt", "Pt", "Pt", "P", "Ga", "Ga", "Pt", "Pt", "Pt", "Ga", "As", "Ga", "As", "Ga", "As", "P", "P", "P", "Ga", "Ga", "Ga", "Ga", "Ga", "Ga", "As", "As", "As", "Ga", "P", "Ga", "P", "Ga", "P", "As", "Ga", "As", "Ga", "As", "Ga", "Ga", "P", "Ga", "P", "Ga", "P", "As", "Ga", "As", "Ga", "As", "Ga", "Ga", "P", "Ga", "P", "Ga", "P", "As", "Ga", "As", "Ga", "As", "Ga", "Ga", "P", "Ga", "P", "Ga", "P", "As", "As", "As", "Ga", "Ga", "Ga", "Ga", "Ga", "Ga", "P", "P", "P", "As", "Ga", "Ga", "Ga", "As", "As", "Pt", "P", "P", "Pt", "Pt", "Ga", "P", "Pt", "Ga", "Pt", "Pt", "Ga", "Ga", "Pt", "Pt", "Pt", "Zn", "Zn", "Zn", "Pt", "Pt", "Pt", "Pt", "Pt", "Pt", "Zn", "Zn", "Zn", "Pt", "Pt", "Pt", "Pt", "Pt", "Pt", "Pt", "Pt", "Pt", "Zn", "Zn", "Zn", "Pt", "Pt", "Pt", "Pt", "Pt", "Pt", "Pt", "Pt", "Pt", "Zn", "Zn", "Zn", "Pt", "Pt", "Pt"], "cartesian_positions_angstrom": [[2.766, 5.974, -18.127], [-2.424, 3.981, -18.11], [-6.378, 6.848, -18.046], [0.157, 4.939, -18.059], [-1.19, 8.686, -18.038], [-3.779, 7.786, -17.986], [0.704, 7.325, -16.903], [2.145, 3.707, -16.902], [-4.341, 5.304, -16.805], [-1.849, 6.262, -16.66], [-3.166, 10.102, -16.538], [-0.498, 2.65, -16.528], [-6.791, 6.762, -15.767], [-3.064, 7.974, -15.618], [-0.171, 4.939, -15.396], [2.24, 5.888, -15.311], [-2.707, 3.793, -15.262], [-4.837, 7.099, -14.464], [-1.053, 7.663, -14.361], [1.274, 7.452, -13.879], [-4.828, 4.556, -13.953], [2.356, 3.967, -13.811], [-7.104, 5.636, -13.745], [-0.017, 3.025, -13.63], [-2.666, 5.859, -13.169], [-6.219, 7.349, -12.182], [-0.691, 4.8, -12.128], [-2.1, 8.031, -12.001], [-3.913, 9.7, -11.889], [-1.962, 2.66, -11.701], [-3.851, 4.243, -11.617], [-5.924, 6.904, -9.862], [2.006, 6.858, -9.808], [-1.941, 7.06, -9.775], [-0.046, 5.646, -9.871], [-3.911, 11.045, -9.833], [-3.881, 5.694, -9.714], [-1.965, 2.71, -7.87], [-5.915, 8.301, -7.912], [-1.93, 8.336, -7.808], [-0.013, 4.163, -7.93], [-3.934, 9.696, -7.837], [-3.9, 4.193, -7.808], [-3.92, 5.628, -5.867], [-1.949, 6.952, -5.883], [-0.007, 0.044, -5.894], [-5.907, 6.954, -5.928], [0.002, 5.592, -5.916], [1.965, 6.945, -5.901], [-3.93, 4.171, -3.931], [-1.965, 8.293, -3.931], [-3.93, 9.732, -3.931], [-5.896, 8.293, -3.931], [0.0, 4.171, -3.931], [-1.965, 2.732, -3.931], [-3.93, 5.61, -1.965], [-1.965, 6.951, -1.965], [0.0, 0.049, -1.965], [-5.896, 6.951, -1.965], [0.0, 5.61, -1.965], [1.965, 6.951, -1.965], [-3.93, 4.171, 0.0], [-1.965, 8.293, 0.0], [-3.93, 9.732, 0.0], [-5.896, 8.293, 0.0], [0.0, 4.171, 0.0], [-1.965, 2.732, 0.0], [-3.93, 5.61, 1.965], [-1.965, 6.951, 1.965], [0.0, 0.049, 1.965], [-5.896, 6.951, 1.965], [0.0, 5.61, 1.965], [1.965, 6.951, 1.965], [-3.93, 4.171, 3.931], [-1.965, 8.293, 3.931], [-3.93, 9.732, 3.931], [-5.896, 8.293, 3.931], [0.0, 4.171, 3.931], [-1.965, 2.732, 3.931], [-3.931, 5.611, 5.893], [-1.963, 6.951, 5.901], [0.002, 0.044, 5.898], [-5.897, 6.954, 5.902], [-0.01, 5.592, 5.904], [1.956, 6.933, 5.886], [-3.916, 9.707, 7.866], [-0.036, 4.141, 7.87], [-3.922, 4.194, 7.876], [-5.911, 8.301, 7.861], [-1.934, 8.291, 7.862], [-1.993, 2.705, 7.843], [-3.929, 11.218, 9.759], [-3.892, 5.665, 9.822], [-0.044, 5.493, 9.895], [1.904, 6.864, 9.77], [-5.876, 6.99, 9.858], [-1.924, 6.998, 9.863], [-3.822, 4.164, 11.759], [-5.849, 8.442, 11.763], [-2.062, 8.469, 11.729], [-2.022, 2.495, 11.788], [-0.13, 4.036, 11.896], [-3.945, 10.046, 11.954], [-3.939, 7.731, 13.352], [-3.055, 5.536, 13.541], [1.652, 6.549, 13.612], [-0.604, 5.664, 13.654], [0.0, 0.381, 13.945], [-1.381, 8.144, 14.268], [-5.644, 6.445, 14.538], [-4.278, 4.705, 15.369], [-3.588, 9.496, 15.614], [0.649, 7.272, 15.57], [-5.823, 8.481, 15.596], [-0.789, 2.273, 15.672], [-1.844, 5.817, 15.892], [-6.964, 6.16, 16.675], [-1.746, 8.18, 16.795], [-0.097, 4.376, 16.809], [2.255, 5.359, 17.081], [-4.213, 7.131, 17.163], [-2.847, 3.548, 17.242], [-0.936, 2.061, 18.308], [-4.924, 4.899, 18.263], [-3.607, 9.546, 18.308], [-2.243, 5.824, 18.366], [0.32, 6.769, 18.328], [1.674, 2.921, 18.353], [-0.301, 4.408, 19.653], [-1.616, 8.161, 19.682], [-6.855, 6.239, 19.647], [2.281, 5.334, 19.728], [-2.912, 3.496, 19.785], [-4.199, 7.197, 19.773], [-0.97, 2.076, 21.09], [-2.281, 5.79, 21.131], [-3.609, 9.525, 21.082], [1.641, 3.003, 21.056], [0.318, 6.734, 21.082], [-4.919, 4.868, 21.05], [-2.938, 3.487, 22.482], [-4.232, 7.181, 22.456], [2.293, 5.344, 22.43], [-0.294, 4.405, 22.436], [-1.641, 8.122, 22.454], [-6.855, 6.263, 22.421], [0.344, 6.751, 23.808], [-4.878, 4.885, 23.807], [1.682, 3.002, 23.778], [-0.955, 2.1, 23.806], [-2.232, 5.78, 23.855], [-3.578, 9.542, 23.794], [-1.598, 8.145, 25.21], [-6.817, 6.289, 25.173], [-0.286, 4.395, 25.195], [-2.911, 3.494, 25.209], [-4.177, 7.209, 25.135], [2.281, 5.329, 25.118]]}, "structure_relaxed_in_r2scan": {"lattice_angstrom": [[3.93, 5.561, 0.0], [-7.861, 5.561, 0.0], [1.511, -1.966, 44.645]], "species": ["Pt", "Pt", "Pt", "Pt", "Pt", "Pt", "Zn", "Zn", "Zn", "Pt", "Pt", "Pt", "P", "P", "Ga", "Pt", "Pt", "Pt", "Pt", "P", "Ga", "Ga", "Pt", "Pt", "Pt", "Ga", "As", "Ga", "As", "Ga", "As", "P", "P", "P", "Ga", "Ga", "Ga", "Ga", "Ga", "Ga", "As", "As", "As", "Ga", "P", "Ga", "P", "Ga", "P", "As", "Ga", "As", "Ga", "As", "Ga", "Ga", "P", "Ga", "P", "Ga", "P", "As", "Ga", "As", "Ga", "As", "Ga", "Ga", "P", "Ga", "P", "Ga", "P", "As", "Ga", "As", "Ga", "As", "Ga", "Ga", "P", "Ga", "P", "Ga", "P", "As", "As", "As", "Ga", "Ga", "Ga", "Ga", "Ga", "Ga", "P", "P", "P", "As", "Ga", "Ga", "Ga", "As", "As", "Pt", "P", "P", "Pt", "Pt", "Ga", "P", "Pt", "Ga", "Pt", "Pt", "Ga", "Ga", "Pt", "Pt", "Pt", "Zn", "Zn", "Zn", "Pt", "Pt", "Pt", "Pt", "Pt", "Pt", "Zn", "Zn", "Zn", "Pt", "Pt", "Pt", "Pt", "Pt", "Pt", "Pt", "Pt", "Pt", "Zn", "Zn", "Zn", "Pt", "Pt", "Pt", "Pt", "Pt", "Pt", "Pt", "Pt", "Pt", "Zn", "Zn", "Zn", "Pt", "Pt", "Pt"], "cartesian_positions_angstrom": [[2.757, 5.936, -18.131], [-2.442, 4.013, -18.113], [-6.381, 6.836, -18.045], [0.147, 4.944, -18.059], [-1.207, 8.688, -18.076], [-3.776, 7.771, -17.981], [0.696, 7.339, -16.899], [2.172, 3.701, -16.911], [-4.346, 5.289, -16.825], [-1.838, 6.298, -16.668], [-3.121, 10.092, -16.518], [-0.501, 2.64, -16.563], [-6.799, 6.775, -15.772], [-2.998, 7.991, -15.573], [-0.17, 4.923, -15.401], [2.257, 5.896, -15.31], [-2.68, 3.796, -15.256], [-4.814, 7.095, -14.532], [-1.018, 7.627, -14.307], [1.317, 7.478, -13.89], [-4.798, 4.545, -13.992], [2.36, 3.951, -13.823], [-7.08, 5.625, -13.773], [-0.019, 3.04, -13.603], [-2.684, 5.856, -13.13], [-6.197, 7.357, -12.208], [-0.721, 4.751, -12.062], [-2.071, 8.042, -11.983], [-3.902, 9.714, -11.896], [-2.025, 2.689, -11.66], [-3.928, 4.216, -11.601], [-5.929, 6.921, -9.873], [1.996, 6.872, -9.786], [-1.945, 7.042, -9.764], [-0.033, 5.649, -9.859], [-3.924, 11.068, -9.847], [-3.899, 5.691, -9.717], [-1.97, 2.713, -7.859], [-5.921, 8.305, -7.909], [-1.94, 8.33, -7.808], [-0.019, 4.169, -7.914], [-3.936, 9.706, -7.847], [-3.909, 4.193, -7.806], [-3.925, 5.628, -5.871], [-1.954, 6.955, -5.876], [-0.007, 0.046, -5.902], [-5.904, 6.958, -5.922], [-0.002, 5.595, -5.917], [1.961, 6.947, -5.889], [-3.93, 4.171, -3.931], [-1.965, 8.293, -3.931], [-3.93, 9.732, -3.931], [-5.896, 8.293, -3.931], [0.0, 4.171, -3.931], [-1.965, 2.732, -3.931], [-3.93, 5.61, -1.965], [-1.965, 6.951, -1.965], [0.0, 0.049, -1.965], [-5.896, 6.951, -1.965], [0.0, 5.61, -1.965], [1.965, 6.951, -1.965], [-3.93, 4.171, 0.0], [-1.965, 8.293, 0.0], [-3.93, 9.732, 0.0], [-5.896, 8.293, 0.0], [0.0, 4.171, 0.0], [-1.965, 2.732, 0.0], [-3.93, 5.61, 1.965], [-1.965, 6.951, 1.965], [0.0, 0.049, 1.965], [-5.896, 6.951, 1.965], [0.0, 5.61, 1.965], [1.965, 6.951, 1.965], [-3.93, 4.171, 3.931], [-1.965, 8.293, 3.931], [-3.93, 9.732, 3.931], [-5.896, 8.293, 3.931], [0.0, 4.171, 3.931], [-1.965, 2.732, 3.931], [-3.928, 5.615, 5.891], [-1.955, 6.954, 5.899], [0.004, 0.05, 5.892], [-5.891, 6.96, 5.9], [-0.005, 5.594, 5.9], [1.957, 6.942, 5.886], [-3.901, 9.725, 7.855], [-0.024, 4.148, 7.861], [-3.92, 4.205, 7.872], [-5.891, 8.312, 7.858], [-1.931, 8.292, 7.864], [-1.993, 2.715, 7.844], [-3.915, 11.242, 9.742], [-3.894, 5.676, 9.827], [-0.022, 5.501, 9.887], [1.919, 6.884, 9.761], [-5.866, 7.012, 9.852], [-1.912, 6.991, 9.86], [-3.818, 4.161, 11.758], [-5.792, 8.43, 11.798], [-2.065, 8.472, 11.733], [-2.01, 2.499, 11.805], [-0.096, 4.051, 11.886], [-3.918, 10.083, 11.898], [-3.864, 7.786, 13.415], [-3.066, 5.549, 13.534], [1.632, 6.533, 13.63], [-0.653, 5.702, 13.599], [0.017, 0.436, 13.865], [-1.372, 8.259, 14.364], [-5.687, 6.57, 14.464], [-4.33, 4.89, 15.396], [-3.612, 9.482, 15.573], [0.608, 7.23, 15.568], [-5.875, 8.518, 15.659], [-0.785, 2.2, 15.706], [-1.769, 5.822, 15.888], [-6.894, 6.105, 16.622], [-1.744, 8.179, 16.852], [-0.17, 4.318, 16.928], [2.221, 5.319, 17.048], [-4.219, 7.112, 17.158], [-2.863, 3.544, 17.215], [-0.938, 2.01, 18.288], [-4.94, 4.881, 18.284], [-3.628, 9.544, 18.271], [-2.246, 5.808, 18.349], [0.325, 6.752, 18.331], [1.674, 2.901, 18.374], [-0.296, 4.383, 19.703], [-1.613, 8.139, 19.715], [-6.85, 6.233, 19.668], [2.285, 5.321, 19.709], [-2.915, 3.49, 19.777], [-4.188, 7.18, 19.764], [-0.958, 2.058, 21.065], [-2.263, 5.79, 21.121], [-3.584, 9.514, 21.055], [1.667, 3.005, 21.084], [0.343, 6.725, 21.096], [-4.894, 4.878, 21.074], [-2.919, 3.478, 22.473], [-4.229, 7.188, 22.452], [2.31, 5.32, 22.429], [-0.3, 4.391, 22.438], [-1.624, 8.124, 22.458], [-6.856, 6.252, 22.434], [0.344, 6.724, 23.815], [-4.887, 4.871, 23.818], [1.664, 3.004, 23.801], [-0.96, 2.078, 23.798], [-2.254, 5.788, 23.85], [-3.59, 9.518, 23.79], [-1.635, 8.124, 25.214], [-6.845, 6.258, 25.193], [-0.318, 4.382, 25.184], [-2.931, 3.482, 25.18], [-4.227, 7.177, 25.141], [2.274, 5.319, 25.14]]}}, {"contact_face": "(100)", "contact_strains_percent": [0.9, -4.8], "area_angstrom2": 87.4, "formula": "As28Ga60P32Pt63Zn18", "electron_barrier_eV": 0.98, "hole_barrier_eV": 0.83, "interface_energy_J_per_m2": 0.14, "k_mesh": [4, 2, 1], "largest_force_eV_per_angstrom": 0.069, "relaxation_settled": true, "thickest_mixed_layer_angstrom": 0.0, "contact_atoms": 81, "contact_atoms_over_3.6_angstrom_from_the_semiconductors": 47, "structure_from_the_learned_potential": {"lattice_angstrom": [[7.861, 0.0, 0.0], [0.0, 11.122, 0.0], [-3.739, -4.214, 43.084]], "species": ["Pt", "Pt", "Zn", "Zn", "Zn", "Zn", "Zn", "Zn", "Pt", "Pt", "Pt", "Pt", "Pt", "Pt", "Pt", "Pt", "Pt", "Pt", "Pt", "Pt", "Pt", "Pt", "Ga", "Ga", "P", "P", "P", "P", "Ga", "Ga", "As", "As", "Ga", "Ga", "Ga", "Ga", "As", "As", "P", "P", "Ga", "Ga", "P", "P", "Ga", "Ga", "Ga", "Ga", "Ga", "Ga", "As", "As", "As", "As", "Ga", "P", "Ga", "P", "Ga", "P", "Ga", "P", "As", "Ga", "As", "Ga", "As", "Ga", "As", "Ga", "Ga", "P", "Ga", "P", "Ga", "P", "Ga", "P", "As", "Ga", "As", "Ga", "As", "Ga", "As", "Ga", "Ga", "P", "Ga", "P", "Ga", "P", "Ga", "P", "As", "Ga", "As", "Ga", "As", "Ga", "As", "Ga", "Ga", "P", "Ga", "P", "Ga", "P", "Ga", "P", "As", "As", "As", "As", "Ga", "Ga", "Ga", "Ga", "Ga", "Ga", "Ga", "P", "Ga", "P", "P", "P", "As", "As", "Ga", "Ga", "As", "Ga", "As", "Ga", "Ga", "P", "Ga", "Ga", "P", "P", "P", "Ga", "Pt", "Pt", "Pt", "Pt", "Pt", "Pt", "Pt", "Pt", "Pt", "Pt", "Pt", "Pt", "Pt", "Pt", "Pt", "Zn", "Zn", "Zn", "Zn", "Pt", "Pt", "Zn", "Zn", "Pt", "Pt", "Pt", "Pt", "Pt", "Pt", "Pt", "Pt", "Pt", "Pt", "Pt", "Pt", "Zn", "Zn", "Zn", "Zn", "Zn", "Zn", "Pt", "Pt", "Pt", "Pt", "Pt", "Pt", "Pt", "Pt", "Pt", "Pt", "Pt", "Pt", "Pt", "Pt", "Pt", "Pt", "Pt", "Pt"], "cartesian_positions_angstrom": [[5.914, 4.857, -17.644], [1.96, 4.85, -17.647], [3.94, 10.317, -17.383], [0.01, 10.317, -17.382], [0.01, 3.026, -17.42], [3.942, 3.035, -17.416], [0.01, 6.566, -17.45], [3.937, 6.554, -17.447], [1.979, 8.347, -17.373], [5.9, 8.345, -17.372], [1.976, 1.126, -17.322], [5.907, 1.126, -17.32], [1.982, 3.332, -15.46], [5.908, 3.332, -15.46], [0.01, 8.259, -15.312], [3.94, 8.259, -15.311], [3.942, 1.217, -15.267], [7.872, 1.218, -15.266], [1.974, 10.266, -15.273], [5.905, 10.266, -15.27], [5.908, 6.11, -15.293], [1.982, 6.11, -15.298], [7.876, 4.71, -14.518], [3.945, 4.709, -14.514], [5.905, 7.998, -14.043], [1.974, 7.996, -14.044], [1.978, 1.563, -13.987], [5.908, 1.563, -13.987], [0.01, 10.384, -13.752], [3.939, 10.384, -13.752], [0.013, 4.135, -12.028], [3.943, 4.135, -12.026], [1.977, 2.703, -11.816], [5.908, 2.703, -11.817], [5.906, 8.342, -11.67], [1.974, 8.341, -11.671], [3.94, 9.748, -11.495], [0.011, 9.748, -11.495], [5.904, 6.854, -9.863], [1.974, 6.854, -9.862], [3.939, 5.514, -9.97], [7.869, 5.514, -9.971], [1.972, 1.457, -9.78], [5.902, 1.457, -9.78], [7.868, 11.292, -9.662], [3.937, 11.292, -9.662], [1.972, 8.254, -7.889], [5.902, 8.254, -7.889], [1.971, 2.784, -7.822], [5.901, 2.784, -7.823], [3.936, 4.196, -7.898], [0.005, 4.196, -7.899], [0.007, 9.703, -7.835], [3.937, 9.703, -7.835], [7.863, 0.042, -5.879], [5.898, 6.948, -5.902], [7.863, 5.608, -5.908], [5.897, 1.389, -5.897], [3.932, 0.042, -5.879], [1.968, 6.948, -5.902], [3.933, 5.608, -5.908], [1.967, 1.389, -5.897], [7.861, 9.732, -3.931], [5.896, 8.293, -3.931], [7.861, 4.171, -3.931], [5.896, 2.732, -3.931], [3.93, 9.732, -3.931], [1.965, 8.293, -3.931], [3.93, 4.171, -3.931], [1.965, 2.732, -3.931], [7.861, 0.049, -1.965], [5.896, 6.951, -1.965], [7.861, 5.61, -1.965], [5.896, 1.39, -1.965], [3.93, 0.049, -1.965], [1.965, 6.951, -1.965], [3.93, 5.61, -1.965], [1.965, 1.39, -1.965], [7.861, 9.732, 0.0], [5.896, 8.293, 0.0], [7.861, 4.171, 0.0], [5.896, 2.732, 0.0], [3.93, 9.732, 0.0], [1.965, 8.293, 0.0], [3.93, 4.171, 0.0], [1.965, 2.732, 0.0], [7.861, 0.049, 1.965], [5.896, 6.951, 1.965], [7.861, 5.61, 1.965], [5.896, 1.39, 1.965], [3.93, 0.049, 1.965], [1.965, 6.951, 1.965], [3.93, 5.61, 1.965], [1.965, 1.39, 1.965], [7.861, 9.732, 3.931], [5.896, 8.293, 3.931], [7.861, 4.171, 3.931], [5.896, 2.732, 3.931], [3.93, 9.732, 3.931], [1.965, 8.293, 3.931], [3.93, 4.171, 3.931], [1.965, 2.732, 3.931], [7.854, 0.049, 5.875], [5.894, 6.94, 5.901], [7.862, 5.6, 5.906], [5.887, 1.387, 5.889], [3.929, 0.031, 5.898], [1.959, 6.952, 5.906], [3.921, 5.612, 5.889], [1.966, 1.38, 5.902], [7.843, 9.727, 7.83], [3.916, 4.179, 7.856], [3.933, 9.702, 7.872], [0.008, 4.158, 7.885], [5.886, 2.755, 7.829], [1.968, 2.731, 7.86], [1.945, 8.296, 7.872], [5.9, 8.26, 7.877], [7.847, 11.223, 9.726], [3.934, 11.208, 9.776], [3.874, 5.619, 9.815], [5.878, 1.424, 9.787], [0.023, 5.527, 9.901], [1.967, 1.39, 9.838], [5.907, 6.848, 9.837], [1.922, 6.952, 9.862], [0.016, 9.75, 11.63], [4.004, 9.662, 11.671], [5.795, 2.817, 11.705], [5.979, 8.24, 11.726], [3.8, 4.182, 11.772], [1.992, 8.319, 11.813], [-0.004, 4.097, 11.909], [1.906, 2.559, 11.936], [7.081, 10.95, 13.524], [5.687, 1.679, 13.751], [4.058, 5.25, 13.92], [4.119, 10.148, 13.995], [1.997, 1.298, 14.115], [6.124, 7.754, 14.116], [2.024, 7.787, 14.152], [0.098, 4.624, 14.32], [4.004, 1.073, 15.289], [4.077, 7.83, 15.311], [6.046, 5.786, 15.342], [2.079, 5.777, 15.348], [6.104, 9.753, 15.455], [6.549, 2.849, 15.494], [1.57, 3.009, 15.531], [2.136, 9.801, 15.469], [0.158, 7.773, 15.521], [0.256, 0.584, 15.57], [4.091, 3.943, 15.962], [6.067, 0.592, 17.446], [2.252, 0.6, 17.515], [2.18, 7.878, 17.512], [6.03, 7.862, 17.52], [4.134, 9.835, 17.475], [4.123, 6.075, 17.571], [0.182, 6.087, 17.565], [0.188, 9.796, 17.525], [6.168, 4.317, 17.711], [2.097, 4.355, 17.756], [0.194, 2.437, 17.724], [4.162, 2.338, 17.84], [4.133, 4.315, 19.713], [4.139, 0.502, 19.602], [4.129, 7.978, 19.589], [0.199, 4.334, 19.716], [0.207, 0.522, 19.528], [0.192, 7.966, 19.561], [6.112, 2.414, 19.656], [6.099, 9.794, 19.479], [6.085, 6.162, 19.657], [2.159, 2.422, 19.661], [2.163, 9.79, 19.499], [2.172, 6.184, 19.669], [4.133, 2.426, 21.568], [4.131, 9.773, 21.587], [4.132, 6.176, 21.721], [0.201, 2.424, 21.572], [0.199, 9.776, 21.564], [0.198, 6.178, 21.72], [6.096, 4.375, 21.67], [6.113, 0.473, 21.537], [6.099, 7.982, 21.641], [2.166, 4.382, 21.671], [2.146, 0.478, 21.542], [2.157, 7.986, 21.65], [4.13, 4.27, 23.685], [4.13, 0.554, 23.468], [4.131, 7.988, 23.704], [0.201, 4.268, 23.672], [0.2, 0.553, 23.494], [0.2, 7.991, 23.708], [6.095, 2.432, 23.483], [6.096, 9.806, 23.62], [6.097, 6.134, 23.775], [2.166, 2.434, 23.482], [2.165, 9.809, 23.628], [2.164, 6.135, 23.78]]}, "structure_relaxed_in_r2scan": {"lattice_angstrom": [[7.861, 0.0, 0.0], [0.0, 11.122, 0.0], [-3.74, -4.216, 43.1]], "species": ["Pt", "Pt", "Zn", "Zn", "Zn", "Zn", "Zn", "Zn", "Pt", "Pt", "Pt", "Pt", "Pt", "Pt", "Pt", "Pt", "Pt", "Pt", "Pt", "Pt", "Pt", "Pt", "Ga", "Ga", "P", "P", "P", "P", "Ga", "Ga", "As", "As", "Ga", "Ga", "Ga", "Ga", "As", "As", "P", "P", "Ga", "Ga", "P", "P", "Ga", "Ga", "Ga", "Ga", "Ga", "Ga", "As", "As", "As", "As", "Ga", "P", "Ga", "P", "Ga", "P", "Ga", "P", "As", "Ga", "As", "Ga", "As", "Ga", "As", "Ga", "Ga", "P", "Ga", "P", "Ga", "P", "Ga", "P", "As", "Ga", "As", "Ga", "As", "Ga", "As", "Ga", "Ga", "P", "Ga", "P", "Ga", "P", "Ga", "P", "As", "Ga", "As", "Ga", "As", "Ga", "As", "Ga", "Ga", "P", "Ga", "P", "Ga", "P", "Ga", "P", "As", "As", "As", "As", "Ga", "Ga", "Ga", "Ga", "Ga", "Ga", "Ga", "P", "Ga", "P", "P", "P", "As", "As", "Ga", "Ga", "As", "Ga", "As", "Ga", "Ga", "P", "Ga", "Ga", "P", "P", "P", "Ga", "Pt", "Pt", "Pt", "Pt", "Pt", "Pt", "Pt", "Pt", "Pt", "Pt", "Pt", "Pt", "Pt", "Pt", "Pt", "Zn", "Zn", "Zn", "Zn", "Pt", "Pt", "Zn", "Zn", "Pt", "Pt", "Pt", "Pt", "Pt", "Pt", "Pt", "Pt", "Pt", "Pt", "Pt", "Pt", "Zn", "Zn", "Zn", "Zn", "Zn", "Zn", "Pt", "Pt", "Pt", "Pt", "Pt", "Pt", "Pt", "Pt", "Pt", "Pt", "Pt", "Pt", "Pt", "Pt", "Pt", "Pt", "Pt", "Pt"], "cartesian_positions_angstrom": [[5.903, 4.804, -17.663], [1.962, 4.807, -17.667], [3.939, 10.319, -17.385], [0.008, 10.323, -17.381], [0.009, 2.997, -17.456], [3.936, 3.002, -17.452], [0.006, 6.558, -17.465], [3.937, 6.551, -17.46], [1.982, 8.368, -17.354], [5.896, 8.365, -17.347], [1.973, 1.12, -17.291], [5.905, 1.133, -17.289], [1.979, 3.344, -15.463], [5.909, 3.344, -15.458], [0.009, 8.264, -15.288], [3.941, 8.263, -15.28], [3.939, 1.235, -15.214], [7.872, 1.237, -15.214], [1.974, 10.276, -15.277], [5.904, 10.281, -15.275], [5.909, 6.132, -15.35], [1.979, 6.134, -15.354], [7.874, 4.742, -14.554], [3.942, 4.742, -14.553], [5.906, 7.971, -14.031], [1.974, 7.97, -14.032], [1.974, 1.612, -13.968], [5.905, 1.605, -13.968], [0.009, 10.377, -13.766], [3.937, 10.373, -13.765], [0.008, 4.146, -12.018], [3.94, 4.146, -12.017], [1.975, 2.711, -11.804], [5.904, 2.708, -11.804], [5.904, 8.336, -11.668], [1.974, 8.334, -11.668], [3.939, 9.742, -11.507], [0.009, 9.742, -11.508], [5.903, 6.856, -9.853], [1.972, 6.855, -9.853], [3.938, 5.513, -9.973], [7.868, 5.513, -9.973], [1.972, 1.453, -9.779], [5.902, 1.452, -9.778], [7.867, 11.288, -9.679], [3.937, 11.288, -9.678], [1.97, 8.251, -7.893], [5.901, 8.251, -7.892], [1.97, 2.777, -7.825], [5.9, 2.777, -7.825], [3.935, 4.195, -7.892], [0.005, 4.195, -7.892], [0.005, 9.704, -7.839], [3.935, 9.704, -7.838], [7.863, 0.041, -5.888], [5.898, 6.95, -5.896], [7.864, 5.612, -5.911], [5.898, 1.388, -5.893], [3.933, 0.041, -5.888], [1.968, 6.95, -5.896], [3.933, 5.612, -5.911], [1.968, 1.388, -5.893], [7.861, 9.732, -3.931], [5.896, 8.293, -3.931], [7.861, 4.171, -3.931], [5.896, 2.732, -3.931], [3.93, 9.732, -3.931], [1.965, 8.293, -3.931], [3.93, 4.171, -3.931], [1.965, 2.732, -3.931], [7.861, 0.049, -1.965], [5.896, 6.951, -1.965], [7.861, 5.61, -1.965], [5.896, 1.39, -1.965], [3.93, 0.049, -1.965], [1.965, 6.951, -1.965], [3.93, 5.61, -1.965], [1.965, 1.39, -1.965], [7.861, 9.732, 0.0], [5.896, 8.293, 0.0], [7.861, 4.171, 0.0], [5.896, 2.732, 0.0], [3.93, 9.732, 0.0], [1.965, 8.293, 0.0], [3.93, 4.171, 0.0], [1.965, 2.732, 0.0], [7.861, 0.049, 1.965], [5.896, 6.951, 1.965], [7.861, 5.61, 1.965], [5.896, 1.39, 1.965], [3.93, 0.049, 1.965], [1.965, 6.951, 1.965], [3.93, 5.61, 1.965], [1.965, 1.39, 1.965], [7.861, 9.732, 3.931], [5.896, 8.293, 3.931], [7.861, 4.171, 3.931], [5.896, 2.732, 3.931], [3.93, 9.732, 3.931], [1.965, 8.293, 3.931], [3.93, 4.171, 3.931], [1.965, 2.732, 3.931], [7.854, 0.054, 5.88], [5.895, 6.945, 5.901], [7.864, 5.604, 5.91], [5.887, 1.392, 5.888], [3.93, 0.033, 5.906], [1.96, 6.958, 5.905], [3.922, 5.615, 5.894], [1.967, 1.384, 5.902], [7.84, 9.734, 7.83], [3.918, 4.187, 7.86], [3.933, 9.708, 7.878], [0.009, 4.165, 7.883], [5.887, 2.756, 7.834], [1.971, 2.733, 7.866], [1.943, 8.304, 7.877], [5.898, 8.261, 7.888], [7.848, 11.23, 9.738], [3.94, 11.202, 9.803], [3.87, 5.633, 9.823], [5.877, 1.43, 9.786], [0.031, 5.539, 9.905], [1.973, 1.389, 9.833], [5.909, 6.858, 9.843], [1.925, 6.97, 9.858], [0.023, 9.76, 11.638], [4.005, 9.688, 11.714], [5.787, 2.852, 11.686], [5.979, 8.252, 11.73], [3.789, 4.202, 11.775], [1.996, 8.33, 11.818], [-0.001, 4.111, 11.898], [1.902, 2.565, 11.924], [7.052, 10.96, 13.509], [5.683, 1.7, 13.709], [4.058, 5.292, 13.917], [4.124, 10.185, 14.055], [1.994, 1.331, 14.108], [6.124, 7.754, 14.108], [2.023, 7.79, 14.15], [0.084, 4.608, 14.336], [4.011, 1.148, 15.273], [4.077, 7.84, 15.317], [6.048, 5.814, 15.339], [2.076, 5.786, 15.337], [6.133, 9.734, 15.447], [6.557, 2.816, 15.484], [1.562, 3.006, 15.549], [2.126, 9.79, 15.46], [0.162, 7.766, 15.516], [0.256, 0.573, 15.545], [4.103, 3.989, 15.957], [6.062, 0.578, 17.407], [2.264, 0.62, 17.476], [2.177, 7.884, 17.496], [6.03, 7.863, 17.508], [4.128, 9.825, 17.476], [4.128, 6.084, 17.607], [0.186, 6.08, 17.587], [0.197, 9.797, 17.547], [6.173, 4.291, 17.694], [2.125, 4.332, 17.753], [0.194, 2.424, 17.725], [4.171, 2.346, 17.818], [4.134, 4.304, 19.73], [4.139, 0.505, 19.58], [4.129, 7.974, 19.577], [0.201, 4.308, 19.693], [0.21, 0.529, 19.529], [0.192, 7.968, 19.558], [6.106, 2.4, 19.643], [6.099, 9.798, 19.5], [6.092, 6.15, 19.658], [2.168, 2.415, 19.656], [2.167, 9.79, 19.514], [2.165, 6.177, 19.669], [4.131, 2.428, 21.601], [4.131, 9.76, 21.587], [4.133, 6.161, 21.718], [0.202, 2.433, 21.597], [0.199, 9.768, 21.565], [0.198, 6.168, 21.715], [6.108, 4.341, 21.674], [6.102, 0.492, 21.534], [6.099, 7.963, 21.649], [2.154, 4.355, 21.679], [2.156, 0.497, 21.535], [2.164, 7.963, 21.662], [4.129, 4.27, 23.707], [4.127, 0.536, 23.456], [4.131, 7.975, 23.728], [0.2, 4.266, 23.697], [0.198, 0.55, 23.465], [0.198, 7.967, 23.742], [6.09, 2.43, 23.53], [6.101, 9.786, 23.613], [6.09, 6.127, 23.766], [2.169, 2.433, 23.534], [2.157, 9.789, 23.611], [2.168, 6.128, 23.784]]}}], "notes_on_the_results": {"notes": ["in 1 of its 3 cells the two crystals have mixed, so the interface isn't abrupt: the barrier there is that of the mixed layer found, and not of the contact's own crystal and face, and the interface energy includes the heat of that reaction, as far as this thin cell and short search let it go", "the search could add or remove atoms at the chemical potentials given, as if from a reservoir, and the interface energy includes what that gained; had the two crystals been their only source, with pure elements left over or the alloy's proportions shifted, the same cells would give 0.31 J/m², or less if those elements reacted in turn"]}, "run_times": ["structure search with the learned potential PET-MAD, 3 runs (104 to 201 atoms): 706 to 1,099 s each on 16 vCPUs (AMD EPYC).", "r²SCAN relaxation in our DFT code, 2 runs (104 to 158 atoms): 73 to 194 s each on 16 vCPUs (AMD EPYC).", "r²SCAN single point in our DFT code (104 atoms): 357 s on 16 vCPUs (AMD EPYC).", "r²SCAN single point in our DFT code, 2 runs (158 to 201 atoms): 208 to 299 s each on 60 vCPUs (AMD EPYC).", "r²SCAN relaxation in our DFT code (201 atoms): 252 s on 60 vCPUs (AMD EPYC)."]}